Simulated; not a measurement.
{"formula": "RbGd3F10", "space_group": "P6_3mc", "property": "magnetic ordering temperature, exchange couplings and magnons", "method": {"name": "r²SCAN fit to collinear orders' energies, with a classical Monte Carlo", "program": "The DFT code and UppASD 6.0.2", "known_error": "Our tests had too few crystals with such spins to give its error."}, "notes": ["These values belong to the calculated collinear order, which may well not be the real one, and another order would have others.", "The couplings are from the energies of collinear orders, with the relaxed crystal held. 12 runs were made, in cells of up to 112 atoms. The k-meshes have 8 to 18 points.", "The model leaves out anisotropy, which can hold a collinear order against a small gain.", "The Curie–Weiss temperature is much rougher than an ordering temperature, and can have the wrong sign where couplings compete.", "A coupling's neighbours are the number of such pairs that an atom of its first site has, on average.", "With the same couplings, quantum spins S would have mean-field and Curie–Weiss temperatures (S + 1)/S times as large as these classical ones.", "The model leaves out the spins' dipolar energy, which matters where they order at a few kelvin.", "An element's sites are numbered as they come in the structure.", "The remaining notes are on the crystal's structure and ground state.", "The gap of a halide in r²SCAN is typically 25 to 35% too narrow, by our tests.", "r²SCAN can choose the wrong magnetic order, or give one to a crystal that really has none."], "caution": "Some of these results are doubtful; see the notes after them.", "values": {"neel_temperature_K": null, "mean_field_temperature_K": null, "curie_weiss_temperature_K": -1.1, "model_keeps_the_order": false, "magnon_bandwidth_meV": null, "mean_spins_with_what_they_induce_μB": {"Gd1": 7.0, "Gd2": 7.0}, "chief_couplings": [{"pair": "Gd1–Gd1", "distance_Å": 3.98, "neighbours": 2, "spins": "67% opposed", "J_meV": 0.06}, {"pair": "Gd1–Gd1", "distance_Å": 4.35, "neighbours": 2, "spins": "67% opposed", "J_meV": -0.16}, {"pair": "Gd1–Gd2", "distance_Å": 4.0, "neighbours": 2, "spins": "33% opposed", "J_meV": 0.07}, {"pair": "Gd1–Gd2", "distance_Å": 4.28, "neighbours": 2, "spins": "67% opposed", "J_meV": -0.12}, {"pair": "Gd1–Gd2", "distance_Å": 5.65, "neighbours": 1, "spins": "opposed", "J_meV": 0.0}, {"pair": "Gd2–Gd2", "distance_Å": 4.01, "neighbours": 2, "spins": "67% opposed", "J_meV": 0.07}, {"pair": "Gd2–Gd2", "distance_Å": 4.32, "neighbours": 2, "spins": "67% opposed", "J_meV": -0.16}]}, "structure": {"cell": {"a": 8.334, "c": 13.619}, "sites": [["Rb", "2a", 0, 0, 0], ["Rb", "2b", "1/3", "2/3", 0.2528], ["Gd", "6c", 0.1741, 0.8259, 0.7466], ["Gd", "6c", 0.4939, 0.5061, 0.507], ["F", "2b", "1/3", "2/3", 0.4617], ["F", "2b", "1/3", "2/3", 0.7956], ["F", "6c", 0.1103, 0.8897, 0.2133], ["F", "6c", 0.1842, 0.8158, 0.5709], ["F", "6c", 0.222, 0.778, 0.0442], ["F", "6c", 0.4807, 0.5193, 0.682], ["F", "12d", 0.0028, 0.3373, 0.8767]], "relaxed_in": "r²SCAN", "starting_structure": "a measured one from the Crystallography Open Database"}, "ground_state": {"method": "r²SCAN", "program": "dft", "energy_above_hull_meV_per_atom": 0, "magnetic_order": "antiferromagnetic", "kind_of_order_is_decided_in_this_method": false}, "notes_on_the_results": {"notes": ["They are fitted to E = −Σ J e·e over pairs of unit vectors, so a positive J favours parallel spins. There are 7 couplings, out to 5.7 Å, which take in those of longer bonds. The fit misses the energies by 0.00 meV per spin, where those energies span 0.38 meV per spin.", "All of one atom's couplings add up to: Gd1 +0.19, Gd2 +0.18 meV. In such a sum each counts as positive where it favours this order. In the model, parallel spins lie 0.24 meV per spin above this order, with the structure held.", "Cooled in UppASD, the model ends in a spiral or canted state, 0.15 meV per spin below this order. That gain is 61.7% of the cooled state's energy. In that state the Gd2–Gd2 pairs at 4.01 Å that are opposed in this order have a mean cosine of +0.99, and the Gd1–Gd2 pairs at 4.28 Å that are parallel in this order have a mean cosine of −0.52.", "In a classical Monte Carlo (UppASD) the cooled state orders at 0.74 K, against 1.9 K in mean field. Since that state isn't the collinear order that was calculated, neither of its temperatures is given as a value.", "The remaining notes are on the crystal's structure and ground state.", "The magnetic order is undecided, since the lowest states are too close to rank with confidence."]}, "run_times": {"this_property": ["r²SCAN single point, 12 runs (spin-polarised): from 38 s (56 atoms, 18 k-points) to 2.3 min (112 atoms, 8 k-points) on 16 vCPUs (Intel Xeon), summing to 15 min.", "UppASD, classical Heisenberg Monte Carlo temperature scan with the model's ground state (12 spins and 54 couplings per cell, supercells of some thousands of spins): 30 s on 16 vCPUs (AMD EPYC).", "Together these used 4.2 vCPU-hours."]}}